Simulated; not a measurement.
{"formula": "Cs3NaNp2O9", "space_group": "P-3m1", "property": "Bader charges", "method": {"name": "r²SCAN, with Bader's analysis of the density", "program": "our DFT code", "known_error": "In our tests on over 100 crystals, our DFT code's and VASP's mean charges of an element differed by 0.01 e in the median, and by about 0.3 e at most, in perchlorates, where our DFT code's match a calculation with all the electrons."}, "notes": ["Sites are numbered by element in the order of the structure's list, and are given only where an element's atoms differ by 0.05 e or more.", "A Bader charge is not an oxidation state: in a salt it's usually smaller, and in an alloy it also counts how the atoms share the space.", "Our own script averages the atoms' charges, and gives any maximum of the density on a bond between two like atoms of a non-metal or metalloid to those atoms.", "The values leave out spin–orbit coupling.", "The remaining notes are on the crystal's structure and ground state.", "Where empty 5f levels set the gap, that in r²SCAN can be far narrower than a hybrid functional's, and we haven't tested it against measurement.", "With spin–orbit coupling a gap in r²SCAN is usually too narrow, so it needn't be nearer the real one than the gap without."], "structure": {"cell": {"a": 6.277, "c": 7.759}, "sites": [["Cs", "1a", 0, 0, 0], ["Cs", "2d", "1/3", "2/3", 0.3513], ["Na", "1b", 0, 0, 0.5], ["Np", "2d", "1/3", "2/3", 0.8478], ["O", "3e", 0.5, 0, 0], ["O", "6i", 0.1888, 0.8112, 0.704]], "relaxed_in": "r²SCAN", "starting_structure": "a calculated one from the Alexandria database"}, "values": {"mean_charges_e": {"Cs": 0.86, "Na": 0.91, "Np": 2.87, "O": -1.03}, "charges_of_unlike_sites_e": {"O1": -1.08, "O2": -1.0}, "mean_basin_volumes_Å3": {"Cs": 30.3, "Na": 9.7, "Np": 13.5, "O": 15.2}}, "ground_state": {"method": "r²SCAN", "program": "our DFT code", "energy_above_hull_meV_per_atom": 85, "magnetic_order": "none"}, "run_times": {"this_property": ["Our DFT code, r²SCAN single point with Bader charges (15 atoms, 144 k-points): 47 s on 4 vCPUs (Intel Xeon)."]}}